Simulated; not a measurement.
{"formula": "DyP5", "space_group": "P2_1/m", "property": "electronic permittivity and Born charges", "method": {"name": "HSE06 perturbation theory, with the ions held, on the structure from r²SCAN", "program": "our DFT code", "known_error": "In our tests of HSE06 on 19 crystals without moments, the electronic permittivity was typically 2% from the measured one, and at worst 35% too low, but no tested crystal had 4f in the core."}, "notes": ["The indices and the reflectance, at normal incidence, hold well below the gap and above the vibrations, and the polarisability is by Clausius and Mossotti's relation. A single permittivity is a mean over directions, and the single index and the reflectance follow from the mean electronic permittivity. The principal indices are listed lowest first, and the birefringence is their spread.", "Tensors have x along a and y in the plane of a and b, and a Born tensor is that of the atom at its site's listed position, with a row for each direction of the field. An element's sites are numbered in the structure's order.", "The structure's stability wasn't tested in HSE06.", "The remaining notes are on the crystal's structure and ground state.", "Dy is calculated as trivalent, with its 4f electrons held in the core, so their moment and levels are left out. Its PAW file is pslibrary's, regenerated with an added f projector that was set by agreement with VASP."], "caution": "Some of these results are doubtful; see the notes after them.", "structure": {"cell": {"a": 4.958, "b": 9.404, "c": 5.356, "beta": 102.34}, "sites": [["Dy", "2e", 0.0034, 0.25, 0.3476], ["P", "2e", 0.2795, 0.25, 0.8942], ["P", "4f", 0.2875, 0.529, 0.4035], ["P", "4f", 0.3845, 0.5921, 0.045]], "relaxed_in": "r²SCAN", "starting_structure": "a calculated one from the Materials Project"}, "values": {"electronic_permittivity": 10.5, "refractive_index": 3.25, "principal_refractive_indices": [3.162, 3.233, 3.34], "birefringence": 0.178, "reflectance_below_the_gap": 0.28, "electronic_polarisability_Å3_per_formula_unit": 22.2, "electronic_permittivity_tensor": [[10.5, 0, -0.6], [0, 10.5, 0], [-0.6, 0, 10.7]], "born_charges_e": [{"site": "Dy", "mean": 2.7, "tensor": [[3.21, 0, 0.14], [0, 2.67, 0], [0.25, 0, 2.22]]}, {"site": "P1", "mean": -1.04, "tensor": [[-1.15, 0, 0.06], [0, -0.94, 0], [0.49, 0, -1.03]]}, {"site": "P2", "mean": -1.09, "tensor": [[-0.91, -0.22, 0.51], [-0.16, -1.4, -0.33], [0.25, -0.07, -0.96]]}, {"site": "P3", "mean": 0.26, "tensor": [[-0.12, 0.48, -0.61], [0.57, 0.54, 0.28], [-0.62, 0.07, 0.36]]}]}, "ground_state": {"method": "r²SCAN", "program": "our DFT code", "energy_above_hull_meV_per_atom": 0, "magnetic_order_without_4f_moments": "none"}, "notes_on_the_results": {"notes": ["Where the gap without exact exchange is narrow or closed, as it is here, HSE06's electronic permittivity can be far off.", "The remaining notes are on the crystal's structure and ground state.", "In r²SCAN, a gap as narrow as this crystal's is often half the real one, or less."]}, "run_times": {"this_property": ["Our DFT code, HSE06 single point (12 atoms, 40 k-points): 72 s on 16 vCPUs (AMD EPYC).", "Our DFT code, HSE06 DFPT permittivity and Born charges with their ground state (12 atoms, 40 k-points, 256-point k-mesh for the field's response in a reduced basis, 600-point k-mesh for the sum of the electric susceptibility, 3×3×3 k-mesh for the exact exchange in that response): 31 min on 32 vCPUs (Intel Xeon).", "Together these used 17 vCPU-hours."]}}